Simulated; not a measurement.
{"fragment": "CNH2", "formula": "CH2N", "face": "CsCl-type RuSi(110)", "about": "Part of a network of reactions for the thermal atomic layer deposition of RuSi on itself. The slab was cut from the crystal at rev-vdW-DF2's lattice (a = 2.931 Å), and is 6.3 Å thick, with its lowest 50% of atoms held and Ru and Si outermost. In rev-vdW-DF2 it had the lowest surface energy of 8 endings of 5 low-index faces that aren't polar, each in its smallest cell, at chemical potentials midway between those of the film's equilibria with its two neighbouring solids. In rev-vdW-DF2's tests of this slab with Cl, CO and an adatom, a finer k-mesh than the energies' moved an energy of adsorption by up to 0.03 eV (1.5%), a wider cell (where the site was the same) by 0.02 eV (1.1%), and more held layers by 0.04 eV (2.2%), where the percentages are of those energies' mean size. The film is taken to be this form of the crystal, though it may grow in another, or be amorphous.", "method": "Plane-wave PAW DFT. rev-vdW-DF2 made the structures and vibrations, from starts that learned potentials proposed, and r²SCAN+rVV10, optB88-vdW and RPBE are single points on those structures. optB88-vdW is close kin to rev-vdW-DF2, so their agreement shows little, and RPBE has no dispersion, so it binds large fragments too weakly. A star marks what is adsorbed. Each fragment is alone in its cell on a clean face, where a film that grows is crowded and rough. Energies are electronic, with no zero-point energy unless they say so. The slab is Ru32Si32, with its lowest 32 atoms held, in a cell of 0.97 nm² by 22.5 Å, with a dipole correction. Its k-mesh is 2×2 shifted for structures and 3×3 for energies, which are extrapolated from a Gaussian smearing of 0.2 eV. Each energy had a search for lower electronic states. rev-vdW-DF2's also tested for a magnet, and the other methods have spin only where it found one. Free molecules and solids were relaxed in rev-vdW-DF2 too, in cells and meshes of their own, and each method has one cutoff for them and the slab. Atoms count as bonded within 1.22 times the sum of their covalent radii plus 0.1 Å, and hollows of different stacking aren't told apart. Wavenumbers are with the slab held still, so by the reduced mass the stretch of a bond to one of its atoms is too low, by up to about half where that atom is much the lighter.", "search": "The learned potential PET-MAD relaxed 40 starts, which were made by docking it at random sites. It then tried 16 changes to the lowest. Another learned potential relaxed 96 more starts. DFT relaxed 5 of the proposed structures.", "known_errors": ["Against 9 binding energies of H, O and small molecules on Ru, Rh and Ir, derived from measurements, the mean absolute error was 0.33 eV (29% of the mean size) in rev-vdW-DF2, 0.49 (43%) in r²SCAN+rVV10, 0.33 (29%) in optB88-vdW and 0.29 (25%) in RPBE. In rev-vdW-DF2, all of them were too strong. RPBE's error is mostly that of NH₃ and two alkanes, which it binds too weakly or not at all. In rev-vdW-DF2, 7 differences between them of over 0.2 eV (0.61 on average) were 25% off, and 100% had the right sign. So rev-vdW-DF2 missed our pass mark (0.2 eV and 25%, with differences under 50% off and 85% right in sign). Trends between faces are barely tested. No measured case had a halogen, a precursor or a large ligand, or was on Mo or a compound.", "A random 75 early fragments were searched again, about three times as hard and from another seed. In rev-vdW-DF2 that found a state over 0.1 eV lower (3% of a mean formation energy) in 6 of them, by at most 0.8 eV. The larger ones among them had had about 50 to 65 starts on PET-MAD, where later ones have 112."], "formation_energy_eV": {"reaction": "CH4(g) + NH3(g) → CNH2* + 2.5 H2(g)", "rev-vdW-DF2": 1.47, "r²SCAN+rVV10": 1.63, "optB88-vdW": 1.54, "RPBE": 2.37, "range": "0.90 eV, 51% of their mean size (0.16 eV without RPBE)", "signs": "agree"}, "in_rev-vdW-DF2": {"bonded": "C to 2 Ru and 1 Si; N to 1 Ru", "bonds_to_the_slab_Å": {"C1–Si(s)": [1.84], "C1–Ru(s)": [2.02, 2.13], "N2–Ru(s)": [2.28]}, "own_bonds_Å": {"C1–N2": 1.39, "N2–H3": 1.02, "N2–H4": 1.02}, "bader_charge_e": -0.85, "bader_charges_e": {"C1": -0.58, "N2": -1.07, "H3": 0.41, "H4": 0.4}, "work_function_eV": {"clean": 5.14, "with_it": 4.31}, "d_band_centre_of_the_bonded_atoms_when_clean_eV": -1.33, "largest_move_of_a_slab_atom_Å": 0.33, "wavenumbers_cm-1": "194 218 387 438 605 642 721 1115 1210 1561 3329 3448", "poses_and_their_eV_above_it_on_the_structures_mesh": [["C to 2 Ru and 1 Si; N to 1 Ru", 0.0], ["C to 2 Ru", 0.26], ["C to 2 Ru and 2 Si", 0.7]], "structure_Å": "C1 0.00 0.00 1.02; N2 -0.14 -0.95 2.03; H3 0.68 -1.16 2.61; H4 -1.04 -1.01 2.52; Si(s) -1.32 0.79 0.02; Ru(s) -0.08 -1.83 -0.06; Ru(s) 1.60 0.52 -0.10"}, "run_times": ["a search for a fragment's poses with the learned potential PET-MAD (68 atoms): 204 s on 16 vCPUs (Intel Xeon).", "relaxations with a learned potential, and not DFT (68 atoms): 11 s on one shared H100.", "rev-vdW-DF2 relaxation of a slab, 6 runs (64 to 68 atoms): 22 to 166 s each on 16 vCPUs (AMD EPYC, Intel Xeon).", "rev-vdW-DF2 single point on a slab, with a search for lower electronic states, 3 runs (64 to 68 atoms): 13 to 333 s each on 16 vCPUs (AMD EPYC, Intel Xeon).", "r²SCAN+rVV10 single point on a slab, with a search for lower electronic states, 2 runs (64 to 68 atoms): 57 to 82 s each on 16 vCPUs (AMD EPYC).", "optB88-vdW single point on a slab, with a search for lower electronic states, 2 runs (64 to 68 atoms): 25 to 46 s each on 16 vCPUs (AMD EPYC).", "RPBE single point on a slab, with a search for lower electronic states, 2 runs (64 to 68 atoms): 15 to 64 s each on 16 vCPUs (AMD EPYC, Intel Xeon).", "rev-vdW-DF2 force constants of an adsorbate by finite differences in the DFT code (68 atoms): 241 s on 16 vCPUs (AMD EPYC)."]}